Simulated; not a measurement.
{"fragment": "AlClI", "formula": "AlClI", "face": "NiAl(110)", "about": "Part of a network of reactions for the thermal atomic layer deposition of NiAl on itself. The slab was cut from the crystal at rev-vdW-DF2's lattice (a = 2.881 Å), and is 6.2 Å thick, with its lowest 50% of atoms held and Al and Ni outermost. In rev-vdW-DF2 it had the lowest surface energy of 8 endings of 5 low-index faces that aren't polar, each in its smallest cell, at chemical potentials midway between those of the film's equilibria with its two neighbouring solids. In rev-vdW-DF2's tests of this slab with Cl, CO and an adatom, a finer k-mesh than the energies' moved an energy of adsorption by up to 0.02 eV (1.2%), a wider cell (where the site was the same) by 0.01 eV (1.1%), and more held layers by 0.04 eV (2.9%), where the percentages are of those energies' mean size.", "method": "Plane-wave PAW DFT. rev-vdW-DF2 made the structures and vibrations, from starts that learned potentials proposed, and r²SCAN+rVV10, optB88-vdW and RPBE are single points on those structures. optB88-vdW is close kin to rev-vdW-DF2, so their agreement shows little, and RPBE has no dispersion, so it binds large fragments too weakly. A star marks what is adsorbed. Each fragment is alone in its cell on a clean face, where a film that grows is crowded and rough. Energies are electronic, with no zero-point energy unless they say so. The slab is Al32Ni32, with its lowest 32 atoms held, in a cell of 0.94 nm² by 22.5 Å, with a dipole correction. Its k-mesh is 2×2 shifted for structures and 3×3 for energies, which are extrapolated from a Gaussian smearing of 0.2 eV. Each energy had a search for lower electronic states. rev-vdW-DF2's also tested for a magnet, and the other methods have spin only where it found one. Free molecules and solids were relaxed in rev-vdW-DF2 too, in cells and meshes of their own, and each method has one cutoff for them and the slab. Atoms count as bonded within 1.22 times the sum of their covalent radii plus 0.1 Å, and hollows of different stacking aren't told apart. Wavenumbers are with the slab held still, so by the reduced mass the stretch of a bond to one of its atoms is too low, by up to about half where that atom is much the lighter.", "search": "The learned potential PET-MAD relaxed 112 starts, which were made by docking it at random sites. It then tried 64 changes to the lowest. Another learned potential relaxed 144 more starts. DFT relaxed 5 of the proposed structures.", "known_errors": ["Against 9 binding energies of H, O and small molecules on Ru, Rh and Ir, derived from measurements, the mean absolute error was 0.33 eV (29% of the mean size) in rev-vdW-DF2, 0.49 (43%) in r²SCAN+rVV10, 0.33 (29%) in optB88-vdW and 0.29 (25%) in RPBE. In rev-vdW-DF2, all of them were too strong. RPBE's error is mostly that of NH₃ and two alkanes, which it binds too weakly or not at all. In rev-vdW-DF2, 7 differences between them of over 0.2 eV (0.61 on average) were 25% off, and 100% had the right sign. So rev-vdW-DF2 missed our pass mark (0.2 eV and 25%, with differences under 50% off and 85% right in sign). Trends between faces are barely tested. No measured case had a halogen, a precursor or a large ligand, or was on Mo or a compound.", "In all 26 whole reactions that were checked against tabulated enthalpies (of metal halides, carbonyls and RuO₄), all four methods put the way from the gaseous precursor to the film too far uphill, by a mean 1.6 to 1.9 eV a molecule (47% to 57% of the mean size). Their spread doesn't show this error, and how it's shared among the steps is unknown.", "A random 75 early fragments were searched again, about three times as hard and from another seed. In rev-vdW-DF2 that found a state over 0.1 eV lower (3% of a mean formation energy) in 6 of them, by at most 0.8 eV. The larger ones among them had had about 50 to 65 starts on PET-MAD, where later ones have 112."], "first_starts_that_became_something_else_on_PET-MAD": {"AlCl* + I*": 50, "AlI* + Cl*": 4}, "formation_energy_eV": {"reaction": "Al(solid) + HCl(g) + HI(g) → AlClI* + H2(g)", "rev-vdW-DF2": -3.41, "r²SCAN+rVV10": -3.64, "optB88-vdW": -3.6, "RPBE": -2.72, "range": "0.92 eV, 28% of their mean size (0.23 eV without RPBE)", "signs": "agree"}, "in_rev-vdW-DF2": {"bonded": "Al to 2 Al and 2 Ni; I to 1 Al", "bonds_to_the_slab_Å": {"Al1–Ni(s)": [2.43, 2.43], "Al1–Al(s)": [2.84, 2.85], "I3–Al(s)": [3.05]}, "own_bonds_Å": {"Al1–Cl2": 2.14, "Al1–I3": 2.61}, "bader_charge_e": 0.32, "bader_charges_e": {"Al1": 1.78, "Cl2": -0.81, "I3": -0.65}, "work_function_eV": {"clean": 4.89, "with_it": 5.22}, "d_band_centre_of_the_bonded_atoms_when_clean_eV": -1.53, "largest_move_of_a_slab_atom_Å": 0.11, "wavenumbers_cm-1": "22 25 45 70 81 118 165 310 494", "poses_and_their_eV_above_it_on_the_structures_mesh": [["Al to 2 Al and 2 Ni; I to 1 Al", 0.0], ["Al to 2 Al and 1 Ni; I to 1 Ni", 0.27]], "structure_Å": "Al1 0.00 0.00 1.87; Cl2 1.28 -0.90 3.33; I3 -1.90 1.34 3.07; Al(s) -1.76 1.25 0.02; Al(s) 1.72 -1.22 -0.04; Ni(s) 0.78 1.12 -0.14; Ni(s) -0.80 -1.11 -0.14"}, "doubts": ["Some of these results are doubtful; see the notes after them."], "notes_on_the_results": {"doubts": ["In DFT 1 of its 5 starts didn't stay whole, and the lowest of those became AlCl* + I*, so this minimum may be a high and short-lived one, whose energy is no guide to how strongly the face binds it."]}, "run_times": ["a search for a fragment's poses with the learned potential PET-MAD (67 atoms): 373 s on 16 vCPUs (AMD EPYC).", "relaxations with a learned potential, and not DFT (67 atoms): 16 s on one shared H100.", "rev-vdW-DF2 relaxation of a slab, 6 runs (64 to 67 atoms): 23 to 187 s each on 16 vCPUs (AMD EPYC).", "rev-vdW-DF2 single point on a slab, with a search for lower electronic states, 3 runs (64 to 67 atoms): 11 to 177 s each on 16 vCPUs (AMD EPYC).", "r²SCAN+rVV10 single point on a slab, with a search for lower electronic states, 2 runs (64 to 67 atoms): 71 to 128 s each on 16 vCPUs (AMD EPYC).", "optB88-vdW single point on a slab, with a search for lower electronic states, 2 runs (64 to 67 atoms): 18 to 43 s each on 16 vCPUs (AMD EPYC).", "RPBE single point on a slab, with a search for lower electronic states, 2 runs (64 to 67 atoms): 17 to 34 s each on 16 vCPUs (AMD EPYC).", "rev-vdW-DF2 force constants of an adsorbate by finite differences in the DFT code (67 atoms): 243 s on 16 vCPUs (AMD EPYC)."]}